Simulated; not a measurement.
{"formula": "HfMnZn4", "space_group": "F-43m", "property": "orbital make-up of the electronic states", "method": {"name": "r²SCAN, with Löwdin's projections of the states", "program": "our DFT code", "known_error": "In our tests on 61 crystals, our DFT code and VASP agreed within 0.05 eV on a centre and 1 point on a share nine times in ten, but another choice of orbitals often changes a share by 10 to 60% of itself, and typically moves a centre by 0.1 eV, or by 0.3 for an early metal's d and 0.7 for a metal's p."}, "notes": ["Our DFT code projects the states on free atoms' orbitals, made orthogonal by Löwdin's method, and our own script averages over energy, so counts and shares are approximate.", "A shell's centre is the mean energy of the middle 80% of its filled states, over all its element's atoms, and its marks are the means around their 10% and 90% points. Its count includes its share of the bonds, so a formally empty shell has one too.", "In our tests against measurement (in arXiv:1505.05245 and arXiv:2007.11150), r²SCAN put the d states of Zn and Cd 1.6 to 3.2 eV too high.", "Energies are from the Fermi level, and states are counted down to −12 eV, or −17 for Hf 5d and Zn 3d. A shell may have gaps between its marks, so its centre is a mean and needn't be a level. Weight in a distant band can pull a mark far out, and the centre too.", "Densities of states are of both spins, and are converged to about 5%, except beside narrow peaks and in dips. Those at the Fermi level are averaged over about 0.1 eV, so beside a steep edge they take in its tail.", "The rest of the states lies in shells that aren't named, such as most elements' outer s, or in no orbital, as between the atoms. Most metals' empty p shells aren't projected on, so their neighbours' counts and shares take in part of that weight.", "These states are calculated without spin–orbit coupling, which would split Hf 5d.", "The remaining notes are on the crystal's structure and ground state.", "r²SCAN can give a metal moments that are too large, or that the real one lacks, and can choose the wrong order."], "caution": "The crystal's structure or ground state is in some doubt; see the notes after the results.", "values": {"filled_shells": {"Hf 5d": {"electrons_per_atom": 3.7, "centre_eV": -2.28, "lower_mark_eV": -6.7, "upper_mark_eV": -0.3}, "Mn 3d": {"electrons_per_atom": 5.8, "centre_eV": -2.51, "lower_mark_eV": -3.6, "upper_mark_eV": -0.6}, "Zn 3d": {"electrons_per_atom": 9.9, "centre_eV": -7.83, "lower_mark_eV": -8.5, "upper_mark_eV": -7.3}}, "states_at_the_fermi_level_per_eV_per_atom": 0.41, "mean_states_per_eV_per_atom_in_ranges_from_the_fermi_level": {"−1.5 to 0 eV": 0.46, "−0.3 to 0 eV": 0.62, "0 to 0.3 eV": 0.54, "0 to 1.5 eV": 0.47}, "shares_at_the_fermi_level_percent": {"Hf 5d": 39, "Mn 3d": 32, "Zn 3d": 2, "the rest": 28}, "states_at_the_fermi_level_per_eV_per_atom_of_its_element": {"Hf 5d": 0.95, "Mn 3d": 0.79, "Zn 3d": 0.011}}, "structure": {"cell": {"a": 7.102}, "sites": [["Hf", "4a", 0, 0, 0], ["Mn", "4c", 0.25, 0.25, 0.25], ["Zn", "16e", 0.6248, 0.6248, 0.6248]], "relaxed_in": "r²SCAN", "starting_structure": "a calculated one from the Alexandria database"}, "ground_state": {"method": "r²SCAN", "program": "our DFT code", "energy_above_hull_meV_per_atom": 53, "magnetic_order": "antiferromagnetic"}, "notes_on_the_results": {"notes": ["Within 1.5 eV of the Fermi level the density of states, per eV and atom and averaged over about 0.1 eV, is highest (0.70) at +0.25 eV. It stays above half of that from −0.78 to +0.93 eV. Within 1.5 eV of the Fermi level it is lowest (0.17) at +1.05 eV.", "The remaining notes are on the crystal's structure and ground state.", "A non-collinear magnetic order, of which none was calculated, is likely to be lower.", "In its magnetic order, a distortion shifts atoms by up to 0.02 Å, which is averaged out in the structure that is given."]}, "run_times": {"this_property": ["Our DFT code, r²SCAN single point with density of states (12 atoms, 8×8×8 k-mesh, 15×15×15 k-mesh for the density of states, spin-polarised): 92 s on 16 vCPUs (AMD EPYC)."]}}